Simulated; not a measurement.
{"formula": "In4Se3", "space_group": "Pnnm", "property": "sound speeds, the Debye temperature, and rough estimates of the thermal conductivity", "method": {"name": "Christoffel's equation for sound, starting from the crystal as relaxed in optB88-vdW", "program": "VASP 6.6.1", "run_in": "optB88-vdW", "by_quantity": ["Debye temperature, longitudinal speed of sound, transverse speed of sound: optB88-vdW, from the elastic constants"], "in_general": "The elastic constants, from strained cells in the ground state's own method, give the speeds and the Debye temperature. Cahill's model gives the conductivity of a glass, and Slack's formula a rough one for the crystal, with no scattering calculated and the anharmonicity guessed from Poisson's ratio. In our test on 51 measured crystals, with r²SCAN's elastic constants, Slack's was typically off by a factor of 2.6, either way. The ground state's own program gives the stresses. Our own scripts fit the elastic constants to them, and apply the published formulas."}, "structure": {"cell": {"a": 12.505, "b": 15.501, "c": 4.166}, "sites": [["In", "4g", 0.0222, 0.1846, 0], ["In", "4g", 0.1056, 0.4245, 0], ["In", "4g", 0.1448, 0.0328, 0], ["In", "4g", 0.1638, 0.7109, 0], ["Se", "4g", 0.3462, 0.4237, 0], ["Se", "4g", 0.3504, 0.0961, 0], ["Se", "4g", 0.365, 0.7707, 0]], "relaxed_in": "optB88-vdW", "starting_structure": "a calculated one from the Materials Project"}, "values": {"longitudinal_sound_speed_of_a_polycrystal_in_km/s": 2.98, "shear_sound_speed_of_a_polycrystal_in_km/s": 1.66, "Debye_mean_of_the_sound_speeds_in_km/s": 1.83, "highest_sound_speed_in_any_direction_in_km/s": 3.34, "lowest_sound_speed_in_any_direction_in_km/s": 1.27, "acoustic_impedance_of_a_polycrystal_in_MRayl": 17.0, "Debye_temperature_from_the_elastic_constants_in_K": 177, "least_lattice_thermal_conductivity_at_300_K_by_Cahill's_model_in_W/(m_K)": 0.36, "lattice_thermal_conductivity_at_300_K_by_Slack's_formula_in_W/(m_K)": 0.7}, "notes_on_the_results": {"notes": ["Sound, from the elastic constants by VASP's optB88-vdW: in a polycrystal 2.98 km/s lengthwise and 1.66 in shear, from a bulk modulus of 29.7 GPa, a shear modulus of 15.8 GPa and a density of 5.73 g/cm³. Its acoustic impedance is 17.0 MRayl.", "The three waves' speeds in km/s are 3.14, 1.69 and 1.53 along a; 2.51, 2.05 and 1.69 along b; 3.21, 2.05 and 1.53 along c. Over all directions they range from 1.27 to 3.34.", "Debye temperature: 177 K, from a mean speed of 1.83 km/s, which is over the single crystal's directions and weights the slowest waves most.", "Cahill's model gives 0.36 W/(m K) at 300 K for the conductivity that its lattice would have as a glass, which is roughly the least that it could have.", "Slack's formula gives 0.73 W/(m K) at 300 K, for 28 atoms in the primitive cell and a Grüneisen parameter of 1.63, which is only guessed from Poisson's ratio, 0.27. No scattering of phonons was calculated."]}, "run_times": {"this_calculation": ["The learned potential PET-OMat, finite-difference Hessian to precondition DFT's relaxation, 7 runs (28 atoms): 9 to 12 s each on 4 vCPUs, summing to 72 s.", "VASP, optB88-vdW relaxation in a fixed cell for the elastic constants, 7 runs (28 atoms, 280 k-points): from 56 min (2 steps) to 3.0 h (6 steps) on 32 vCPUs, summing to 14 h.", "VASP, optB88-vdW single point for the elastic constants (28 atoms, 280 k-points): 31 min on 32 vCPUs (Intel Xeon).", "Together these used 469 vCPU-hours."]}}